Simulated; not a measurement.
{"material": "I-42m V₃S(101) on Cmc2₁ WP₂(010)", "family": "joints between two conductors", "design": {"substrate": "WP2", "film": "V3S", "fit": 1}, "method": "One abrupt interface between two stoichiometric slabs in vacuum, at 0 K, with the film strained to the substrate. Indices are on the axes of each space group's standard setting. Each crystal was relaxed beforehand in r²SCAN+rVV10 in VASP. The learned potential PET-MAD ranked its faces and endings, and with D3 chose the arrangement, and but for magnetic metals and some other magnets set the film's thinning and inner displacements and each slab's far face, which DFT holds as they are. r²SCAN+rVV10 in our DFT code (PAW, 480 eV, dipole correction) relaxed up to 6 Å on each side of the interface, and the same atoms of each slab alone, for up to three pairs of endings. The values are those of the pair with the highest work of separation less the cost of its two cuts, which is the potential's less what the bare slabs gain in DFT.", "check_against_measurements": {"summary": "The works were compared with published values for 30 pairs. The 6 pairs of solid elements, whose values rest on estimated surface energies, were 0.27 J/m² off (root mean square), but the 24 of a metal on a carbide, nitride or boride, mostly measured as liquid drops and then raised by 28% (the median by which the solid metals' calculated surface energies exceed their liquids' measured surface tensions), were 1.3 J/m² too high on average, and their differences hardly beat predicting none (1.15 against 1.26 J/m²). The work functions of 41 faces, nearly all of elements, were 0.31 eV off, and 0.11 eV too low on average. Works between other compounds, and the distance, are unchecked. About a fifth of the library was added after this comparison: most of its magnets, ordered alloys and semimetals, every crystal of over 24 atoms, and those with Pr, Nd or a noble gas.", "properties": {"work of separation": {"bar": "missed, with an error in a change of 1.18 J/m², against a bar of 0.45 and 1.44 for predicting no change", "least_change_taken_as_resolved": "1.45 J/m²"}, "contact potential": {"bar": "missed, with an error in a change of 0.41 eV, against a bar of 0.30 and 0.82 for predicting no change", "least_change_taken_as_resolved": "0.45 eV"}}}, "warnings": ["Nothing tests how far the two crystals would react in time, or whether this interface could be grown. Other faces, endings or oxygen contents can give very different values."], "caution": "Some of these results are doubtful; see the notes after them.", "substrate": {"formula": "WP2", "space_group": "Cmc2_1", "lattice_lengths_A": [3.172, 11.144, 4.972], "face": "(010)", "cells_in_the_ending": 1, "outer_planes_before_relaxing": "P, WP at 1.3 Å", "on_the_relaxed_bare_face": "each element's outermost atom lies at a depth of 0.0 Å for P and 1.4 Å for W", "bare_work_function_eV": 5.05}, "film": {"formula": "V3S", "space_group": "I-42m", "lattice_lengths_A": [9.382, 9.382, 4.521], "face": "(101)", "cells_in_the_ending": 1, "outer_planes_before_relaxing": "V₂, VS₂ at 0.6 Å, V at 0.9 Å, V₂ at 1.3 Å", "on_the_relaxed_bare_face": "each element's outermost atom lies at a depth of 0.0 Å for V and 0.1 Å for S", "note": "The lattice lengths are the unstrained crystal's, and the bare levels the strained film's.", "bare_work_function_eV": 3.8}, "fit": "2 cells of V₃S(101) on 6 of WP₂(010), with [010] along [100], in 94.6 Å² and 204 atoms; the film is strained by +1.4% and −4.5% in the plane and +1.8% along its normal", "values": {"work_of_separation_J_per_m2": 3.06, "shortest_distance_across_A": 2.23, "contact_potential_eV": -1.25}, "standard_errors": {}, "definitions": {"work_of_separation_J_per_m2": "The energy to part the interface into two relaxed slabs, with the film still strained.", "shortest_distance_across_A": "The shortest distance between an atom of the substrate and one of the film.", "contact_potential_eV": "The film's work function less the substrate's, on the bare faces that join."}, "search": ["the learned potential PET-MAD, with D3's dispersion, relaxed 32 placings of 2 pairs of endings, and has a work of separation of 3.46 J/m² for this one", "WP₂ ends, before relaxing and in one cell of its face, in P, WP at 1.3 Å", "V₃S ends, before relaxing and in one cell of its face, in V₂, VS₂ at 0.6 Å, V at 0.9 Å, V₂ at 1.3 Å"], "other_endings": ["in the same DFT with V₃S ending in VS, V₃ at 0.8 Å, V at 1.1 Å, VS at 1.6 Å, which ranks 0.19 J/m² behind: contact potential −0.86 eV and work of separation 2.96 J/m², with a bare work function of 4.19 eV for V₃S and V–P nearest across (its joined cell's furthest atom, of P, moved 2.53 Å; less sure, for a rearranged joined cell)"], "bonding": "shortest distance across 2.23 Å (V–P, the film's atom first); contacts within 1.17 times their covalent radii and 0.7 Å of both atoms' shortest: V–P 22.2 per nm² at 2.23–2.75 Å, V–W 4.2 per nm² at 2.80–2.98 Å", "structure": {"cell_A": [[9.515, 0.0, 0.0], [0.0, 9.944, 0.0], [0.0, 0.0, 43.2]], "symbols": "P W P P W P P W P P W P P W P P W P P W P P W P P W P P W P P W P P W P P W P P W P P W P P W P P W P P W P P W P P W P P W P P W P P W P P W P P W P P W P P W P P W P P W P P W P P W P P W P P W P P W P P W P P W P S V V V V V V S V V V S S V V V S V V V V V V S V V V S S V V V S V V V V V V S V V V S S V V V S V V V V V V S V V V S S V V V S V V V V V V S V V V S S V V V S V V V V V V S V V V S S V V V", "substrate_atoms": 108, "positions_from_the_learned_potential_A": [[1.59, 3.79, 7.18], [0.0, 2.5, 8.59], [1.59, 0.56, 8.55], [1.59, 3.08, 10.32], [3.18, 4.97, 10.49], [1.59, 1.46, 11.72], [3.17, 3.98, 12.82], [1.59, 2.48, 14.01], [3.17, 0.58, 14.28], [3.17, 3.07, 15.83], [1.59, 4.97, 16.09], [3.17, 1.49, 17.29], [1.59, 3.94, 18.36], [9.5, 2.5, 19.62], [1.5, 0.6, 19.76], [1.57, 3.15, 21.43], [3.17, 4.94, 21.5], [1.7, 1.38, 22.67], [1.59, 8.76, 7.18], [0.0, 7.47, 8.59], [1.59, 5.54, 8.55], [1.59, 8.05, 10.32], [3.18, 9.94, 10.49], [1.59, 6.43, 11.72], [3.17, 8.95, 12.82], [1.59, 7.45, 14.01], [3.17, 5.55, 14.28], [3.17, 8.04, 15.83], [1.59, 9.94, 16.09], [3.17, 6.47, 17.29], [1.56, 8.92, 18.36], [9.51, 7.45, 19.62], [1.59, 5.57, 19.76], [1.56, 8.01, 21.51], [3.12, 9.87, 21.41], [1.83, 6.32, 23.02], [4.76, 3.79, 7.18], [3.18, 2.5, 8.59], [4.76, 0.56, 8.55], [4.76, 3.08, 10.32], [6.35, 4.97, 10.49], [4.76, 1.46, 11.72], [6.34, 3.98, 12.82], [4.76, 2.48, 14.01], [6.34, 0.58, 14.28], [6.34, 3.07, 15.83], [4.76, 4.97, 16.09], [6.34, 1.49, 17.29], [4.75, 3.93, 18.37], [3.18, 2.48, 19.61], [4.81, 0.59, 19.79], [4.72, 3.09, 21.57], [6.35, 4.98, 21.5], [4.65, 1.0, 22.9], [4.76, 8.76, 7.18], [3.18, 7.47, 8.59], [4.76, 5.54, 8.55], [4.76, 8.05, 10.32], [6.35, 9.94, 10.49], [4.76, 6.43, 11.72], [6.34, 8.95, 12.82], [4.76, 7.45, 14.01], [6.34, 5.55, 14.28], [6.34, 8.04, 15.83], [4.76, 9.94, 16.09], [6.34, 6.47, 17.29], [4.77, 8.92, 18.37], [3.15, 7.46, 19.59], [4.74, 5.57, 19.74], [4.75, 8.08, 21.44], [6.39, 9.87, 21.63], [4.67, 6.3, 22.67], [7.93, 3.79, 7.18], [6.35, 2.5, 8.59], [7.93, 0.56, 8.55], [7.93, 3.08, 10.32], [0.0, 4.97, 10.49], [7.93, 1.46, 11.72], [9.51, 3.98, 12.82], [7.93, 2.48, 14.01], [9.51, 0.58, 14.28], [9.51, 3.07, 15.83], [7.93, 4.97, 16.09], [9.51, 1.49, 17.29], [7.92, 3.93, 18.37], [6.34, 2.49, 19.67], [7.94, 0.59, 19.87], [7.96, 3.12, 21.46], [0.03, 5.0, 21.56], [7.85, 0.91, 23.44], [7.93, 8.76, 7.18], [6.35, 7.47, 8.59], [7.93, 5.54, 8.55], [7.93, 8.05, 10.32], [0.0, 9.94, 10.49], [7.93, 6.43, 11.72], [9.51, 8.95, 12.82], [7.93, 7.45, 14.01], [9.51, 5.55, 14.28], [9.51, 8.04, 15.83], [7.93, 9.94, 16.09], [9.51, 6.47, 17.29], [7.93, 8.94, 18.4], [6.35, 7.45, 19.61], [7.95, 5.56, 19.79], [7.94, 8.02, 21.45], [9.48, 9.92, 21.63], [7.95, 6.15, 23.02], [3.04, 2.02, 36.02], [1.6, 0.17, 35.22], [4.65, 0.59, 35.07], [8.87, 8.73, 34.78], [6.09, 8.14, 34.9], [4.2, 6.57, 34.8], [1.63, 7.45, 34.27], [2.28, 5.26, 34.63], [3.53, 8.77, 33.68], [2.96, 1.51, 33.59], [0.89, 9.88, 33.05], [9.45, 7.8, 32.67], [5.41, 7.34, 32.94], [0.74, 5.51, 32.74], [2.57, 3.81, 32.38], [3.42, 6.25, 32.32], [2.86, 9.92, 31.75], [1.89, 7.79, 31.46], [4.64, 8.6, 31.16], [8.84, 6.61, 30.76], [6.06, 6.52, 30.85], [9.26, 9.35, 30.7], [1.77, 5.42, 30.23], [2.58, 3.28, 30.02], [3.59, 6.82, 29.53], [2.77, 9.44, 29.42], [0.89, 7.83, 28.92], [4.7, 0.69, 28.72], [0.69, 0.49, 28.86], [5.47, 8.43, 28.63], [2.68, 1.79, 28.19], [3.52, 4.35, 28.03], [2.83, 7.93, 27.63], [1.82, 5.86, 27.24], [4.58, 6.67, 26.86], [4.09, 9.6, 26.67], [1.34, 9.54, 26.76], [9.36, 7.48, 26.45], [6.59, 8.27, 26.2], [2.6, 1.37, 25.91], [3.61, 4.98, 25.14], [2.43, 7.42, 25.29], [0.21, 5.71, 24.61], [4.64, 8.13, 24.87], [0.7, 8.76, 24.58], [6.0, 6.07, 24.42], [2.97, 9.8, 24.24], [8.05, 8.34, 23.77], [7.79, 7.0, 36.02], [6.36, 5.14, 35.22], [9.41, 5.56, 35.07], [4.11, 3.76, 34.78], [1.34, 3.17, 34.9], [8.95, 1.6, 34.8], [6.39, 2.48, 34.27], [7.03, 0.29, 34.63], [8.28, 3.79, 33.68], [7.72, 6.48, 33.59], [5.65, 4.9, 33.05], [4.69, 2.83, 32.67], [0.65, 2.36, 32.94], [5.49, 0.54, 32.74], [7.32, 8.78, 32.38], [8.18, 1.27, 32.32], [7.61, 4.95, 31.75], [6.65, 2.82, 31.46], [9.4, 3.63, 31.16], [4.08, 1.64, 30.76], [1.3, 1.55, 30.85], [4.5, 4.38, 30.7], [6.52, 0.45, 30.23], [7.34, 8.25, 30.02], [8.34, 1.85, 29.53], [7.48, 4.46, 29.43], [5.52, 2.84, 28.9], [9.49, 5.72, 28.72], [5.41, 5.5, 28.82], [0.78, 3.55, 28.65], [7.39, 6.72, 28.23], [8.28, 9.28, 28.17], [7.46, 2.92, 27.66], [6.57, 0.8, 27.35], [9.39, 1.77, 27.09], [8.85, 4.55, 26.86], [6.04, 4.57, 26.75], [4.63, 2.43, 26.31], [1.91, 3.53, 26.14], [7.6, 6.19, 25.96], [8.36, 9.8, 25.64], [7.38, 2.27, 25.39], [5.88, 0.21, 24.65], [0.01, 3.43, 24.95], [5.62, 3.71, 24.57], [0.58, 1.26, 24.61], [7.77, 3.84, 23.6], [3.51, 2.69, 24.05]], "relaxed_positions_A": [[1.59, 3.79, 7.18], [0.0, 2.5, 8.59], [1.59, 0.56, 8.55], [1.59, 3.08, 10.32], [3.18, 4.97, 10.49], [1.59, 1.46, 11.72], [3.17, 3.98, 12.82], [1.59, 2.48, 14.01], [3.17, 0.58, 14.28], [3.17, 3.07, 15.83], [1.59, 4.97, 16.09], [3.17, 1.49, 17.29], [1.59, 3.94, 18.36], [9.5, 2.5, 19.61], [1.51, 0.6, 19.77], [1.53, 3.12, 21.41], [3.19, 4.9, 21.51], [1.74, 1.42, 22.71], [1.59, 8.76, 7.18], [0.0, 7.47, 8.59], [1.59, 5.54, 8.55], [1.59, 8.05, 10.32], [3.18, 9.94, 10.49], [1.59, 6.43, 11.72], [3.17, 8.95, 12.82], [1.59, 7.45, 14.01], [3.17, 5.55, 14.28], [3.17, 8.04, 15.83], [1.59, 9.94, 16.09], [3.17, 6.47, 17.29], [1.58, 8.92, 18.38], [9.52, 7.45, 19.62], [1.59, 5.55, 19.79], [1.53, 7.97, 21.53], [3.13, 9.83, 21.46], [1.86, 6.3, 23.01], [4.76, 3.79, 7.18], [3.18, 2.5, 8.59], [4.76, 0.56, 8.55], [4.76, 3.08, 10.32], [6.35, 4.97, 10.49], [4.76, 1.46, 11.72], [6.34, 3.98, 12.82], [4.76, 2.48, 14.01], [6.34, 0.58, 14.28], [6.34, 3.07, 15.83], [4.76, 4.97, 16.09], [6.34, 1.49, 17.29], [4.76, 3.92, 18.38], [3.18, 2.45, 19.62], [4.8, 0.58, 19.82], [4.72, 3.05, 21.6], [6.36, 4.96, 21.52], [4.67, 0.88, 22.99], [4.76, 8.76, 7.18], [3.18, 7.47, 8.59], [4.76, 5.54, 8.55], [4.76, 8.05, 10.32], [6.35, 9.94, 10.49], [4.76, 6.43, 11.72], [6.34, 8.95, 12.82], [4.76, 7.45, 14.01], [6.34, 5.55, 14.28], [6.34, 8.04, 15.83], [4.76, 9.94, 16.09], [6.34, 6.47, 17.29], [4.77, 8.92, 18.38], [3.16, 7.44, 19.61], [4.75, 5.55, 19.76], [4.8, 8.02, 21.46], [6.4, 9.86, 21.64], [4.68, 6.28, 22.7], [7.93, 3.79, 7.18], [6.35, 2.5, 8.59], [7.93, 0.56, 8.55], [7.93, 3.08, 10.32], [0.0, 4.97, 10.49], [7.93, 1.46, 11.72], [9.51, 3.98, 12.82], [7.93, 2.48, 14.01], [9.51, 0.58, 14.28], [9.51, 3.07, 15.83], [7.93, 4.97, 16.09], [9.51, 1.49, 17.29], [7.91, 3.95, 18.38], [6.34, 2.48, 19.69], [7.95, 0.58, 19.87], [7.97, 3.08, 21.53], [0.03, 5.02, 21.59], [7.94, 0.83, 23.48], [7.93, 8.76, 7.18], [6.35, 7.47, 8.59], [7.93, 5.54, 8.55], [7.93, 8.05, 10.32], [0.0, 9.94, 10.49], [7.93, 6.43, 11.72], [9.51, 8.95, 12.82], [7.93, 7.45, 14.01], [9.51, 5.55, 14.28], [9.51, 8.04, 15.83], [7.93, 9.94, 16.09], [9.51, 6.47, 17.29], [7.93, 8.95, 18.4], [6.35, 7.44, 19.61], [7.94, 5.55, 19.81], [7.96, 8.01, 21.45], [9.47, 9.92, 21.64], [7.91, 6.15, 23.09], [3.06, 1.9, 36.13], [1.63, 0.05, 35.33], [4.68, 0.47, 35.18], [8.9, 8.61, 34.89], [6.12, 8.02, 35.01], [4.22, 6.45, 34.91], [1.66, 7.33, 34.38], [2.3, 5.14, 34.74], [3.55, 8.65, 33.79], [2.99, 1.39, 33.7], [0.92, 9.76, 33.16], [9.48, 7.68, 32.78], [5.44, 7.22, 33.05], [0.76, 5.39, 32.85], [2.59, 3.69, 32.49], [3.45, 6.13, 32.43], [2.88, 9.8, 31.86], [1.92, 7.67, 31.57], [4.67, 8.48, 31.27], [8.87, 6.49, 30.87], [6.08, 6.4, 30.96], [9.29, 9.23, 30.81], [1.79, 5.3, 30.34], [2.61, 3.16, 30.13], [3.61, 6.7, 29.64], [2.78, 9.35, 29.51], [0.86, 7.7, 28.99], [4.75, 0.57, 28.84], [0.71, 0.4, 28.95], [5.51, 8.31, 28.74], [2.72, 1.68, 28.28], [3.53, 4.27, 28.15], [2.81, 7.82, 27.73], [1.81, 5.76, 27.33], [4.6, 6.61, 26.99], [4.14, 9.5, 26.8], [1.39, 9.47, 26.87], [9.38, 7.46, 26.42], [6.65, 8.19, 26.29], [2.72, 1.3, 25.97], [3.67, 4.87, 25.34], [2.46, 7.32, 25.31], [0.26, 5.67, 24.62], [4.7, 8.05, 24.99], [0.8, 8.76, 24.63], [5.93, 6.05, 24.53], [3.06, 9.67, 24.33], [8.21, 8.32, 23.77], [7.82, 6.88, 36.13], [6.38, 5.02, 35.33], [9.44, 5.44, 35.18], [4.14, 3.64, 34.89], [1.36, 3.05, 35.01], [8.98, 1.48, 34.91], [6.42, 2.36, 34.38], [7.06, 0.17, 34.74], [8.31, 3.67, 33.79], [7.75, 6.37, 33.7], [5.68, 4.78, 33.16], [4.72, 2.71, 32.78], [0.68, 2.24, 33.05], [5.52, 0.42, 32.85], [7.35, 8.66, 32.49], [8.21, 1.15, 32.43], [7.64, 4.83, 31.86], [6.68, 2.7, 31.57], [9.43, 3.51, 31.27], [4.11, 1.52, 30.87], [1.33, 1.43, 30.96], [4.53, 4.26, 30.81], [6.55, 0.33, 30.34], [7.36, 8.13, 30.13], [8.37, 1.73, 29.64], [7.5, 4.36, 29.52], [5.53, 2.74, 28.98], [9.53, 5.58, 28.85], [5.45, 5.4, 28.91], [0.81, 3.41, 28.74], [7.44, 6.62, 28.29], [8.31, 9.19, 28.25], [7.49, 2.8, 27.76], [6.58, 0.71, 27.42], [9.41, 1.69, 27.17], [8.85, 4.46, 26.93], [6.08, 4.49, 26.83], [4.71, 2.36, 26.39], [1.92, 3.43, 26.24], [7.64, 6.11, 26.02], [8.43, 9.76, 25.73], [7.43, 2.22, 25.42], [5.96, 0.08, 24.71], [0.04, 3.4, 24.98], [5.61, 3.66, 24.62], [0.73, 1.24, 24.73], [7.76, 3.89, 23.7], [3.57, 2.56, 24.05]], "largest_force_eV_per_A": 0.07}, "notes_on_the_results": {"warnings": ["The crystals have begun to react or mix, and the values include that. These atoms have lost at least half of their shortest bonds to their own crystal, and are bonded to the other: 2 P of WP₂ (from P to V) and 1 V of V₃S (from S to P)."]}, "run_times": ["structure search with the learned potential PET-MAD and D3 (204 atoms): 564 s on 16 vCPUs (AMD EPYC).", "r²SCAN+rVV10 relaxation of a slab in our DFT code, 5 runs (96 to 204 atoms): 92 to 3,444 s each on 16 vCPUs (AMD EPYC, Intel Xeon).", "r²SCAN+rVV10 single point of a slab in our DFT code, 2 runs (204 atoms): 259 to 369 s each on 60 vCPUs (Intel Xeon).", "r²SCAN+rVV10 single point of a slab in our DFT code, 3 runs (96 to 108 atoms): 69 to 172 s each on 16 vCPUs (AMD EPYC, Intel Xeon)."]}